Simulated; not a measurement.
{"formula": "PrNdO2Cl2", "space_group": "P4mm", "property": "band gap", "method": {"name": "HSE06, without phonons or spin–orbit coupling", "program": "our DFT code"}, "notes": ["Real 4f levels can lie within the gap, and absorb light below it.", "The remaining notes are on the crystal's structure and ground state.", "Pr and Nd are calculated as trivalent, with their 4f electrons held in the core, so those moments and levels are left out. Their PAW files are pslibrary's, regenerated with an added f projector that was set by agreement with VASP.", "Pr's filled 4f level can really lie above the anions' bands, and narrow the gap greatly. Pr₂O₃'s measured optical gap is 3.9 eV (quoted by Boust et al., arXiv:2110.00400), while in our test HSE06 gave 5.3 with Pr's 4f shell frozen."], "structure": {"cell": {"a": 4.072, "c": 6.825}, "sites": [["Pr", "1a", 0, 0, 0], ["Nd", "1b", 0.5, 0.5, 0.3489], ["O", "2c", 0.5, 0, 0.1772], ["Cl", "1a", 0, 0, 0.5462], ["Cl", "1b", 0.5, 0.5, 0.803]], "relaxed_in": "r²SCAN", "starting_structure": "a calculated one from the Open Quantum Materials Database"}, "values": {"band_gap_eV": 6.02, "gap_type": "direct", "valence_top_at": "Γ", "conduction_bottom_at": "Γ", "least_direct_gap_eV": 6.02}, "ground_state": {"method": "r²SCAN", "program": "our DFT code", "energy_above_hull_meV_per_atom": 1, "band_gap_eV": 5.15, "magnetic_order_without_4f_moments": "none"}, "notes_on_the_results": {"on_the_method": {"known_error": "In our tests on 19 crystals other than halides to which it gave over 6 eV, HSE06 missed the measured gap, mostly an edge of absorption, by 0.65 eV on average, and was usually too narrow."}}, "run_times": {"this_property": ["Our DFT code, HSE06 single point with band energies (6 atoms, 75 k-points, bands at 10 k-points): 48 s on 16 vCPUs (Intel Xeon)."]}}